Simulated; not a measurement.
{"formula": "ZnIn2Te2S2", "space_group": "C2", "property": "Bader charges", "method": {"name": "r²SCAN+rVV10, with Bader's analysis of the density", "program": "our DFT code", "known_error": "In our tests on over 100 crystals, our DFT code's and VASP's mean charges of an element differed by 0.01 e in the median, and by about 0.3 e at most, in perchlorates, where our DFT code's match a calculation with all the electrons."}, "notes": ["A Bader charge is not an oxidation state: in a salt it's usually smaller, and in an alloy it also counts how the atoms share the space.", "Our own script averages the atoms' charges, and gives any maximum of the density on a bond between two like atoms of a non-metal or metalloid to those atoms.", "The values leave out spin–orbit coupling.", "The remaining notes are on the crystal's structure and ground state.", "Without spin–orbit coupling, a narrow gap in r²SCAN+rVV10 of a compound of Sb, Te, Hg or Tl can be too wide as well as too narrow."], "values": {"mean_charges_e": {"Zn": 0.78, "In": 1.06, "Te": -0.52, "S": -0.92}, "mean_basin_volumes_Å3": {"Zn": 15.4, "In": 21.5, "Te": 40.2, "S": 31.1}}, "structure": {"cell": {"a": 8.179, "b": 11.522, "c": 5.893, "beta": 133.61}, "sites": [["Zn", "2a", 0, 0, 0], ["In", "2a", 0, 0.5071, 0], ["In", "2b", 0, 0.7756, 0.5], ["Te", "4c", 0.204, 0.1469, 0.4742], ["S", "4c", 0.2437, 0.8869, 0.004]], "relaxed_in": "r²SCAN+rVV10", "starting_structure": "a calculated one from the Open Quantum Materials Database"}, "ground_state": {"method": "r²SCAN+rVV10", "program": "our DFT code", "energy_above_hull_meV_per_atom": 64, "magnetic_order": "none"}, "run_times": {"this_property": ["Our DFT code, r²SCAN+rVV10 single point with Bader charges (7 atoms, 200 k-points): 37 s on 4 vCPUs (AMD EPYC)."]}}